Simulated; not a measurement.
{"formula": "LiNiPO4", "space_group": "Pnma", "property": "relaxed structure and ground state", "method": {"name": "HSEsol", "program": "dft", "in_general": "The crystal is relaxed with density functional theory in a plane-wave PAW code, using HSEsol, a hybrid of PBEsol with a quarter of exact exchange at short range, with spin. DFT starts from a learned potential's guess (PET-MAD or PET-OMat) where that lies near the starting structure, and from the starting structure too where the guess goes far. A few collinear magnetic orders are tried wherever a moment survives, and the relaxation keeps the starting symmetry unless such an order lowers it. All this is at 0 K, for perfectly ordered crystals, without zero-point energy, spin–orbit coupling, a Hubbard U or long-range dispersion forces. Here r²SCAN relaxes each crystal first and searches its magnetic orders. HSEsol then relaxes it again on a coarser k-mesh, and its energy is corrected to the usual mesh by the change that r²SCAN shows between the two. In HSE06, where we tested it, that leaves an error of about 2 meV per atom in an insulator, and up to 20 in a metal. Where both functionals give a crystal no moments and a gap of over 0.15 eV, and r²SCAN shows that the coarser mesh displaces its structure, that is corrected in the same way.", "caveats": ["Elemental Ni's magnetic order and energy are in doubt, since its d orbitals have several states. In our tests in HSE06, a ferromagnet of lower symmetry lay 0.05 eV per atom below the cubic one that was compared.", "HSEsol keeps HSE06's screening length, which HSE06's authors chose partly by its agreement with 13 solids' measured band gaps, and this crystal may have been among them."]}, "notes": ["Elemental Ni's magnetic order and energy are in doubt, since its d orbitals have several states. In our tests in HSE06, a ferromagnet of lower symmetry lay 0.05 eV per atom below the cubic one that was compared."], "values": {"volume_Å3_per_atom": 9.53, "density_g_per_cm3": 4.0, "formation_energy_eV_per_atom": -2.269, "band_gap_eV": 5.37, "least_direct_gap_eV": 5.5, "magnetic_order": "antiferromagnetic", "net_spin_moment_μB_per_formula_unit": 0.0, "largest_atomic_spin_moment_μB": 1.72}, "structure": {"cell": {"a": 9.941, "b": 5.79, "c": 4.637}, "sites": [["Li", "4a", 0, 0, 0], ["Ni", "4c", 0.2257, 0.25, 0.4853], ["P", "4c", 0.406, 0.25, 0.9191], ["O", "4c", 0.0497, 0.25, 0.7007], ["O", "4c", 0.4011, 0.25, 0.2456], ["O", "8d", 0.166, 0.5408, 0.2775]], "relaxed_in": "HSEsol", "starting_structure": "a measured one from the Crystallography Open Database", "before_relaxation": {"space_group": "Pnma", "cell": {"a": 10.032, "b": 5.854, "c": 4.677}, "sites": [["Li", "4a", 0, 0, 0], ["Ni", "4c", 0.2244, 0.25, 0.4825], ["P", "4c", 0.4057, 0.25, 0.9167], ["O", "4c", 0.0508, 0.25, 0.6978], ["O", "4c", 0.3992, 0.25, 0.2427], ["O", "8d", 0.1668, 0.5439, 0.2783]]}}, "measured": ["Measured at an unlisted temperature: a = 10.032 Å, b = 5.854 Å and c = 4.677 Å (Abrahams and Easson, Acta Crystallographica C, 1993; COD 2001689). The relaxed volume is 2.8% smaller. In the measured cell, the relaxed fractional coordinates put every atom within 0.03 Å of its measured place."], "notes_on_the_results": {"notes": ["Relaxed LiNiPO₄: space group Pnma, 28 atoms in the primitive cell, 9.53 Å³ per atom, 4.00 g/cm³", "Neighbours: Li has 6 O (2 at 2.07 and 4 at 2.11 Å) [LiO₆ octahedron, angles 72 to 108°]. Ni has 6 O at 2.02 to 2.11 Å [NiO₆ octahedron, angles 70 to 112°]. P has 4 O (1 at 1.52, 1 at 1.53 and 2 at 1.55 Å). O1 has 1 P at 1.53 Å, 1 Ni at 2.02 Å and 2 Li at 2.07 Å. O2 has 1 P at 1.52 Å, 1 Ni at 2.07 Å and 2 Li at 2.11 Å. O3 has 1 P at 1.55 Å, 2 Ni at 2.03 and 2.11 Å and 1 Li at 2.11 Å. The shortest Li–Li distance is 2.90 Å, Li–Ni 3.09 Å and Ni–Ni 3.74 Å.", "Formation energy: −2.269 eV per atom, from bcc Li (space group Im-3m), ferromagnetic fcc Ni (space group Fm-3m), black P (space group Cmce; measured enthalpies usually start from red P or else from white P, which lies higher) and O₂ molecules.", "Magnetism: antiferromagnetic, with no net moment. Spins are opposed in all of the Ni–Ni pairs at 3.74 Å and in none at 4.64 Å. The spins form alternating (010) layers, 2.9 Å apart. The moments within atomic spheres, whose radii are about 0.4 of each atom's shortest bond and so grow with it, are Ni ±1.72, O1 ±0.03 μB. r²SCAN searched the magnetic orders from 15 collinear starts, and its best with opposed spins was then relaxed in HSEsol, as were parallel spins. In HSEsol it lies 8.0 meV per Ni below them. In r²SCAN itself, the best order with opposed spins lies 13.4 meV per Ni below parallel spins.", "r²SCAN had relaxed the crystal to 9.75 Å³ per atom.", "Band gap (HSEsol): 5.37 eV, indirect, from the zone-boundary point k = (0, 0, 0.5) to the zone-boundary point k = (0, 0.5, 0.5). The least direct gap is 5.50 eV, at the zone-boundary point k = (0, 0.5, 0.5). On this structure r²SCAN's gap is 2.98 eV, from Γ to the zone-boundary point k = (0, 0.5, 0.5), and its least direct gap is 3.06 eV. Here k is in the reciprocal axes of the conventional cell."]}, "run_times": {"this_calculation": ["The learned potential PET-OMat, first guess at the structure, which DFT may not use (28 atoms): 10 s on 4 vCPUs (AMD EPYC).", "r²SCAN single point, 13 runs (28 atoms): from 7 s (24 k-points, light settings) to 22 s (36 k-points, spin-polarised) on 4 vCPUs, summing to 3.0 min.", "r²SCAN single point, 13 runs (spin-polarised): from 7 s (56 atoms, 15 k-points, light settings) to 30 s (28 atoms, 144 k-points) on 16 vCPUs, summing to 2.8 min.", "r²SCAN relaxation (28 atoms, 36 k-points, spin-polarised, 6 steps): 12 s on 16 vCPUs (Intel Xeon).", "HSEsol single point, 5 runs (28 atoms, spin-polarised): from 1.9 min to 4.7 min (both of those: 24 k-points) on 16 vCPUs, summing to 14 min.", "PBEsol+U single point, 2 runs (28 atoms, 12 k-points, spin-polarised): 10 to 13 s each on 4 vCPUs (AMD EPYC).", "HSEsol relaxation, 2 runs (28 atoms, 24 k-points, spin-polarised): 14 min (7 steps) and 18 min (6 steps) on 16 vCPUs (Intel Xeon).", "r²SCAN single point with band energies, 3 runs (28 atoms, 144 k-points, spin-polarised): from 19 s (bands at 19 k-points) to 51 s (bands at 72 k-points) on 16 vCPUs, summing to 98 s.", "Together these used 14 vCPU-hours."]}}